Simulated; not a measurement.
{"formula": "MgMo3S4", "space_group": "P-1", "property": "Seebeck coefficient against doping and temperature", "of": {"carriers": "holes"}, "method": {"name": "Boltzmann equation at a constant relaxation time, on r²SCAN's bands with spin–orbit coupling", "program": "The DFT code and BoltzTraP2 26.3.1", "known_error": "In our only tests with gaps over 1 eV in r²SCAN, on three oxides and TiCoSb, whose gaps reach 2.2 eV, it fell short of all 14 measured coefficients, typically by a third."}, "notes": ["BoltzTraP2 interpolated the bands from 440 k-points that symmetry leaves distinct, and misses further points near the edges by about 2 meV.", "Each mass is that of one parabolic band with as many holes and the same conductivity or Seebeck coefficient. Those are of the holes alone, and count the undoped crystal's own among them.", "The values without an axis are for grains of all orientations side by side. In so low a symmetry the axes are the conductivity's principal ones, which are found anew at each doping and temperature.", "While one sign of carrier conducts, the coefficient depends on how the relaxation time changes with energy, and not on its length. The second set of values has scattering in proportion to the density of states, which in doped crystals missed measurements by more, nearly always falling short, and sometimes had the wrong sign.", "The highest power factor is sought among the dopings of 10¹⁷ to 10²¹ per cm³ that give the coefficient the carriers' own sign, and leave the Fermi level within 0.5 eV of the gap.", "Doping only moves the Fermi level in the static crystal's bands, which is crude at 10²¹ per cm³. Phonon drag and polarons are left out, and whether the crystal can be so doped or so heated isn't calculated.", "The remaining notes are on the crystal's structure and ground state.", "The gap in r²SCAN is typically 20 to 30% too narrow, by our tests."], "caution": "Some of these results are doubtful; see the notes after them.", "structure": {"cell": {"a": 6.571, "b": 6.627, "c": 6.691, "alpha": 100.07, "beta": 90.94, "gamma": 98.09}, "sites": [["Mg", "2i", 0.0167, 0.209, 0.3973], ["Mo", "2i", 0.2306, 0.4043, 0.0438], ["Mo", "2i", 0.4164, 0.5313, 0.7359], ["Mo", "2i", 0.4589, 0.7718, 0.1039], ["S", "2i", 0.1441, 0.7061, 0.902], ["S", "2i", 0.2028, 0.1731, 0.7101], ["S", "2i", 0.2688, 0.6232, 0.3872], ["S", "2i", 0.364, 0.1384, 0.2106]], "relaxed_in": "r²SCAN", "starting_structure": "a calculated one from the Alexandria database"}, "values": {"net_doping_per_cm3": [1e+18, 1e+19, 1e+20, 1e+21], "seebeck_coefficient_microvolt_per_K": {"300 K": [648, 450, 262, 102], "600 K": [738, 540, 343, 152], "900 K": [680, 577, 380, 184]}, "seebeck_coefficient_with_scattering_by_density_of_states_microvolt_per_K": {"300 K": [544, 347, 161, 48], "600 K": [668, 470, 276, 110], "900 K": [603, 532, 337, 154]}, "seebeck_coefficient_by_axis_microvolt_per_K": {"best conducting": {"300 K": [649, 452, 263, 101], "600 K": [734, 536, 338, 145], "900 K": [702, 568, 370, 172]}, "second": {"300 K": [630, 433, 245, 96], "600 K": [731, 533, 336, 154], "900 K": [652, 584, 389, 202]}, "third": {"300 K": [670, 473, 281, 110], "600 K": [753, 555, 357, 162], "900 K": [673, 586, 388, 186]}}, "conductivity_over_relaxation_time_1e18_per_ohm_m_s": {"300 K": [0.015, 0.15, 1.4, 11], "600 K": [0.0098, 0.098, 0.96, 8.1], "900 K": [0.0081, 0.075, 0.74, 6.5]}, "conductivity_over_relaxation_time_by_axis_1e18_per_ohm_m_s": {"best conducting": {"300 K": [0.021, 0.21, 2.0, 15], "600 K": [0.014, 0.14, 1.3, 11], "900 K": [0.011, 0.1, 0.98, 8.6]}, "second": {"300 K": [0.014, 0.14, 1.3, 8.6], "600 K": [0.0083, 0.083, 0.81, 6.6], "900 K": [0.0069, 0.063, 0.62, 5.7]}, "third": {"300 K": [0.01, 0.1, 0.99, 8.0], "600 K": [0.0075, 0.075, 0.74, 6.6], "900 K": [0.0067, 0.061, 0.6, 5.4]}}, "undoped_seebeck_coefficient_microvolt_per_K": {"900 K": -283}, "undoped_seebeck_coefficient_with_scattering_by_density_of_states_microvolt_per_K": {"900 K": -392}, "undoped_seebeck_coefficient_by_axis_microvolt_per_K": {"best conducting": {"900 K": -331}, "second": {"900 K": -403}, "third": {"900 K": -30}}, "undoped_conductivity_over_relaxation_time_1e18_per_ohm_m_s": {"900 K": 0.0038}, "undoped_conductivity_over_relaxation_time_by_axis_1e18_per_ohm_m_s": {"best conducting": {"900 K": 0.0046}, "second": {"900 K": 0.004}, "third": {"900 K": 0.0027}}, "undoped_carriers_of_each_sign_per_cm3": {"900 K": 1.7e+17}, "fermi_level_below_the_valence_band_top_eV": {"300 K": [-0.13, -0.07, 0.0, 0.08], "600 K": [-0.33, -0.21, -0.09, 0.05], "900 K": [-0.55, -0.37, -0.19, 0.01]}, "conductivity_mass_in_electron_masses": {"300 K": [1.8, 1.9, 2.0, 2.7], "600 K": [2.9, 2.9, 2.9, 3.5], "900 K": [3.8, 3.8, 3.8, 4.3]}, "seebeck_mass_in_electron_masses": {"300 K": [3.3, 3.3, 3.5, 3.7], "600 K": [3.3, 3.3, 3.3, 3.1], "900 K": [3.0, 3.0, 3.0, 2.8]}, "highest_power_factor_over_relaxation_time_1e10_W_per_m_K2_s": {"300 K": 13, "600 K": 20, "900 K": 22}, "doping_at_that_power_factor_per_cm3": {"300 K": 4e+20, "600 K": 7e+20, "900 K": 9e+20}, "seebeck_coefficient_at_that_power_factor_microvolt_per_K": {"300 K": 157, "600 K": 186, "900 K": 191}, "gap_of_these_bands_eV": 1.33}, "ground_state": {"method": "r²SCAN", "program": "dft", "energy_above_hull_meV_per_atom": 0, "magnetic_order": "none"}, "notes_on_the_results": {"notes": ["The undoped crystal's own electrons and holes change the coefficient by 10 μV/K or more up to 10¹⁸ per cm³ at 900 K, and the second set's often at heavier doping and lower temperature too. Those values hang on the gap, and on giving electrons and holes the same relaxation time. r²SCAN usually makes a gap too narrow. HSE06 gives these bands a gap of 1.89 eV.", "The bands have a gap of 1.33 eV, against a gap of 1.34 eV without spin–orbit coupling.", "Within 0.3 eV of their top, the valence bands have maxima at a point near k = (0.28, 0.1, 0.15) (2 valleys), at a point near k = (−0.07, 0.23, 0.27) (2 valleys, 0.04 eV lower), at a point near k = (0.13, 0.18, 0.18) (2 valleys, 0.16 eV lower), at a point near k = (0.27, 0, −0.32) (2 valleys, 0.27 eV lower) and further off at other points. Here k is in the reciprocal axes of the conventional cell. Valleys with a barrier of under 15 meV between them count as one.", "The undoped values hang on the gap, and the coefficient above all on the assumption that electrons and holes have the same relaxation time. At 300 and 600 K the gap is too wide for the sums to give them."]}, "run_times": {"this_property": ["r²SCAN+SOC single point with band energies, 4 runs (16 atoms, 36 k-points): from 45 s (bands at 103 k-points) to 87 s (bands at 151 k-points) on 16 vCPUs (Intel Xeon), summing to 4.6 min.", "BoltzTraP2, band interpolation and Boltzmann transport (16 atoms, 16 bands, 440 irreducible k-points): 5 s on 4 vCPUs (AMD EPYC).", "BoltzTraP2, band interpolation and search for valleys (16 atoms, 16 bands, 440 irreducible k-points): 3 s on 4 vCPUs (AMD EPYC).", "Together these used 74 vCPU-minutes."]}}